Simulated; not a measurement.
{"formula": "MnCoP", "space_group": "Pnma", "property": "dilute substitutional solute", "of": {"solute": "V"}, "method": {"name": "r²SCAN supercell, relaxed in a fixed cell and corrected for its strain", "program": "dft", "known_error": "In pure non-magnetic metals, plain r²SCAN missed 22 measured heats of solution by 0.13 eV on average and up to 0.5, 32 changes of volume by 0.6 Å³ and up to 3.8, with transition metals' the worst, and 18 bindings with a vacancy by 0.07 eV and up to 0.2, and all three heats at saturation were 0.3 to 0.7 eV too high; no compound was checked; no magnet was checked in this functional."}, "notes": ["One atom of V took the place of one of Mn or Co or P in a ferromagnetic supercell of 72 atoms that repeats every 9.5 Å, and the atoms were relaxed in the fixed cell. Each of three unlike sites was calculated.", "The remaining notes are on the crystal's structure and ground state.", "r²SCAN can give a metal moments that are too large, or that the real one lacks, and can choose the wrong order.", "r²SCAN's large moments on Mn made several metals' volumes over 5% too large in our tests."], "structure": {"cell": {"a": 5.926, "b": 3.45, "c": 6.631}, "sites": [["Mn", "4c", 0.0263, 0.25, 0.1683], ["Co", "4c", 0.1413, 0.25, 0.5659], ["P", "4c", 0.269, 0.25, 0.8748]], "relaxed_in": "r²SCAN", "starting_structure": "a measured one from the Crystallography Open Database"}, "values": {"replaces": "Mn", "heat_of_solution_from_its_element_eV": -1.28, "chemical_potential_of_the_replaced_atom_for_that_heat_from_its_element_eV": -0.91, "heat_of_solution_at_saturation_eV": 0.22, "change_of_volume_Å3_per_solute_atom": 0.8, "solute_moment_μB": 0.3}, "ground_state": {"method": "r²SCAN", "program": "dft", "energy_above_hull_meV_per_atom": 0, "magnetic_order": "ferromagnetic"}, "notes_on_the_results": {"notes": ["Its heat of solution on Mn is −1.28 eV, counted from bcc V (space group Im-3m), so dissolving it gives off heat. That is for the growth of the host that favours the solute most, with a chemical potential, counted from the element at 0 K, of −0.91 eV for Mn, in equilibrium with solid CoP from the Materials Project. The heat would be 0.04 eV on Co and 1.53 eV on P, in the growth that favours each. So those differences needn't be site preferences. The V prefers the site of Mn to that of Co by 1.78 eV where the host is grown poorest in Mn, the site of Mn to that of Co by 0.95 eV where it is poorest in Co, and the site of Mn to that of Co by 1.45 eV where it is poorest in P. At saturation the heat on Mn is 0.22 eV, with chemical potentials, counted from the elements at 0 K, of −0.73 eV for V and −0.14 eV for Mn, in equilibrium with solid VCoP from the Materials Project. The higher the heat at saturation, the less dissolves.", "With the V on Mn, relaxing moves the nearest atoms: 5 P by 0.02 Å inwards on average; 6 Co by 0.02 Å outwards on average; 2 Mn by 0.01 Å outwards. The V ends 0.03 Å off the site, and as nearest neighbours has 5 P at 2.41 to 2.49 Å, 6 Co at 2.67 to 2.76 Å and 2 Mn at 2.87 Å. By the cell's stress and the host's bulk modulus, each atom of V would swell the crystal by 0.8 Å³, or 7% of a mean atom's volume. The V has a moment of 0.31 μB, along the host's. It changes the crystal's net moment by −1.33 μB.", "On Co the V would change the volume by +8.0 Å³, has next to no moment, and has 4 P at 2.27 to 2.31 Å, 2 Co at 2.59 Å and 4 Mn at 2.71 Å. On P it would change the volume by +5.4 Å³, has a moment of 1.13 μB against the host's, and has 4 Co at 2.20 to 2.35 Å and 5 Mn at 2.43 to 2.57 Å.", "No site between the atoms was calculated. Each cell was relaxed again after the V had been pushed 0.3 Å off its place, so that no symmetry could hold it. That gained no more than 0.02 eV. A lower form may still have been missed. Zero-point motion and the entropy of vibrations are left out."]}, "run_times": {"this_property": ["Choice of a supercell: 2 s on 16 vCPUs (AMD EPYC).", "r²SCAN single point, 12 runs (spin-polarised): from 78 s (12 atoms, 1,152 k-points) to 15 min (72 atoms, 192 k-points) on 16 vCPUs (AMD EPYC), summing to 64 min.", "r²SCAN relaxation in a fixed cell, 9 runs (72 atoms, 24 k-points, spin-polarised): from 2.8 min (4 steps) to 8.3 min (8 steps) on 16 vCPUs (AMD EPYC), summing to 36 min.", "Together these used 27 vCPU-hours.", "Its runs, timed or not, include those on the perfect crystal, but not any shared ones behind its elements' energies and its competing phases."]}}